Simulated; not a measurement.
{"formula": "Ni5CoTe12", "space_group": "C2/m", "property": "plasma frequency and Fermi velocity", "method": {"name": "r²SCAN+rVV10", "program": "The DFT code and BoltzTraP2 26.3.1", "known_error": "In our tests on 28 metals, its plasma frequencies missed the measured ones by 13% in the median and were mostly too high, most of all in the magnets Fe and FeSn, at 1.7 and 2.6 times the measured."}, "notes": ["BoltzTraP2 interpolated the bands from 16975 irreducible k-points. The sums over the Fermi surface are at 300 K, without spin–orbit coupling. The plasma frequency is Drude's, unscreened. All electrons are taken to have one mean free path λ, which isn't calculated. Correlations that make electrons heavier are left out."], "values": {"plasma_frequency_eV": 3.05, "rms_fermi_velocity_1e5_m_per_s": 4.02, "resistivity_times_mean_free_path_1e-16_ohm_m2": 24.1, "lowest_plasma_frequency_eV": 2.43, "highest_plasma_frequency_eV": 3.39, "resistivity_times_mean_free_path_along_best_axis_1e-16_ohm_m2": 20.7, "resistivity_times_mean_free_path_along_worst_axis_1e-16_ohm_m2": 33.9}, "structure": {"cell": {"a": 6.582, "b": 11.4, "c": 11.409, "beta": 101.34}, "sites": [["Ni", "2a", 0, 0, 0], ["Ni", "4g", 0, 0.3334, 0], ["Ni", "4h", 0, 0.1667, 0.5], ["Co", "2d", 0, 0.5, 0.5], ["Te", "4i", 0.1298, 0, 0.3837], ["Te", "4i", 0.2934, 0, 0.8814], ["Te", "8j", 0.1252, 0.3349, 0.3835], ["Te", "8j", 0.2073, 0.1664, 0.1186]], "relaxed_in": "r²SCAN+rVV10", "starting_structure": "a calculated one from the Alexandria database"}, "ground_state": {"method": "r²SCAN+rVV10", "program": "dft", "energy_above_hull_meV_per_atom": 8, "magnetic_order": "none"}, "notes_on_the_results": {"notes": ["The plasma frequency is 3.39 eV along a, 3.26 along b and 2.43 normal to the ab plane, with a root mean square of 3.05. On their own k-mesh, these sums have 0.51 states per eV and atom at the Fermi level.", "The resistivity times λ is 20.7 × 10⁻¹⁶ Ω m² at 2° from a, 21.6 along b and 33.9 at 2° from the normal to the ab plane, with a harmonic mean of 24.1."]}, "run_times": {"this_property": ["r²SCAN+rVV10 single point with band energies, 47 runs (18 atoms, 120 k-points): from 24 s (bands at 144 k-points) to 3.5 min (bands at 792 k-points) on 16 vCPUs, summing to 1.7 h.", "BoltzTraP2, band interpolation and Boltzmann transport, 5 runs (18 atoms, 10 bands): from 3 s (60 irreducible k-points) to 53 s (2,932 irreducible k-points) on 4 vCPUs (AMD EPYC), summing to 69 s.", "BoltzTraP2, band interpolation and Boltzmann transport, 2 runs (18 atoms, 10 bands): 2.9 min (7,911 irreducible k-points) and 18 min (16,975 irreducible k-points) on 32 vCPUs.", "Together these used 38 vCPU-hours."]}}